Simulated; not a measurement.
{"formula": "Ti2TaIr3", "space_group": "Pmma", "property": "orbital make-up of the electronic states", "method": {"name": "r²SCAN, with Löwdin's projections of the states", "program": "our DFT code", "known_error": "In our tests on 61 crystals, our DFT code and VASP agreed within 0.05 eV on a centre and 1 point on a share nine times in ten, but another choice of orbitals often changes a share by 10 to 60% of itself, and typically moves a centre by 0.1 eV, or by 0.3 for an early metal's d and 0.7 for a metal's p."}, "notes": ["Our DFT code projects the states on free atoms' orbitals, made orthogonal by Löwdin's method, and our own script averages over energy, so counts and shares are approximate.", "A shell's centre is the mean energy of the middle 80% of its filled states, over all its element's atoms, and its marks are the means around their 10% and 90% points. Its count includes its share of the bonds, so a formally empty shell has one too.", "Energies are from the Fermi level, and states are counted down to −12 eV, or −17 for Ti 3d and Ta 5d. A shell may have gaps between its marks, so its centre is a mean and needn't be a level. Weight in a distant band can pull a mark far out, and the centre too.", "Densities of states are of both spins, and are converged to about 5%, except beside narrow peaks and in dips. Those at the Fermi level are averaged over about 0.1 eV, so beside a steep edge they take in its tail.", "The rest of the states lies in shells that aren't named, such as most elements' outer s, or in no orbital, as between the atoms. Most metals' empty p shells aren't projected on, so their neighbours' counts and shares take in part of that weight.", "These states are calculated without spin–orbit coupling, which would split Ir 5d and Ta 5d."], "structure": {"cell": {"a": 13.539, "b": 2.882, "c": 4.697}, "sites": [["Ti", "4i", 0.087, 0, 0.2382], ["Ta", "2e", 0.25, 0, 0.6428], ["Ir", "2f", 0.25, 0.5, 0.1311], ["Ir", "4j", 0.0759, 0.5, 0.7511]], "relaxed_in": "r²SCAN", "starting_structure": "a calculated one, made by putting other elements into a structure from the Materials Project or the Crystallography Open Database and relaxing it with the learned potential PET-OMat"}, "values": {"filled_shells": {"Ti 3d": {"electrons_per_atom": 2.8, "centre_eV": -2.72, "lower_mark_eV": -5.3, "upper_mark_eV": -0.4}, "Ta 5d": {"electrons_per_atom": 3.9, "centre_eV": -3.18, "lower_mark_eV": -5.9, "upper_mark_eV": -0.4}, "Ir 5d": {"electrons_per_atom": 7.9, "centre_eV": -3.53, "lower_mark_eV": -5.4, "upper_mark_eV": -1.5}}, "states_at_the_fermi_level_per_eV_per_atom": 0.84, "mean_states_per_eV_per_atom_in_ranges_from_the_fermi_level": {"−1.5 to 0 eV": 0.65, "−0.3 to 0 eV": 0.8, "0 to 0.3 eV": 0.72, "0 to 1.5 eV": 0.95}, "shares_at_the_fermi_level_percent": {"Ti 3d": 39, "Ir 5d": 24, "Ta 5d": 23, "the rest": 14}, "states_at_the_fermi_level_per_eV_per_atom_of_its_element": {"Ti 3d": 0.98, "Ta 5d": 1.17, "Ir 5d": 0.4}}, "ground_state": {"method": "r²SCAN", "program": "our DFT code", "energy_above_hull_meV_per_atom": 56, "magnetic_order": "none"}, "notes_on_the_results": {"notes": ["Within 1.5 eV of the Fermi level the density of states, per eV and atom and averaged over about 0.1 eV, is highest (1.65) at the upper end of that range. Within 1.5 eV of the Fermi level it is lowest (0.52) at −1.15 eV."]}, "run_times": {"this_property": ["Our DFT code, r²SCAN single point with density of states (12 atoms, 288 k-points, 1,610-point k-mesh for the density of states): 31 s on 16 vCPUs (AMD EPYC)."]}}